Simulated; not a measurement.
{"formula": "CsNaTiF6", "space_group": "Pbcm", "property": "band gap under pressure", "method": {"name": "r²SCAN, from cells of slightly less and more volume with the shape and atoms relaxed, at 0 K", "program": "dft", "known_error": "In our tests of r²SCAN on nine mostly stiff crystals without moments, the gap's dE/d ln V was on average 1.0 eV from the measured one and its dE/dP 7 meV per GPa, though a soft crystal's error per GPa can be many times that."}, "notes": ["The remaining notes are on the crystal's structure and ground state.", "The gap of a halide in r²SCAN is typically 25 to 35% too narrow, by our tests."], "caution": "Some of these results are doubtful; see the notes after them.", "structure": {"cell": {"a": 6.591, "b": 10.915, "c": 8.315}, "sites": [["Cs", "4c", 0.1675, 0.25, 0], ["Na", "4d", 0.2964, 0.5697, 0.25], ["Ti", "4d", 0.273, 0.9233, 0.25], ["F", "4d", -0.002, 0.4751, 0.25], ["F", "4d", 0.182, 0.7606, 0.25], ["F", "4d", 0.3601, 0.0882, 0.25], ["F", "4d", 0.4522, 0.3771, 0.25], ["F", "8e", 0.2697, 0.5751, 0.5258]], "relaxed_in": "r²SCAN", "starting_structure": "a calculated one from the Materials Cloud three-dimensional crystals database, as copied in the data set Massive Atomic Diversity"}, "values": {"gap_slope_with_pressure_meV_per_GPa": 21.9, "gap_slope_with_log_volume_eV": -0.68, "least_direct_gap_slope_with_log_volume_eV": -0.73, "hydrostatic_bulk_modulus_GPa": 31.3}, "ground_state": {"method": "r²SCAN", "program": "dft", "energy_above_hull_meV_per_atom": 0, "band_gap_eV": 5.39, "magnetic_order": "none"}, "notes_on_the_results": {"notes": ["With 2% less and more volume (steps of 0.02 in ln V), and the shape and atoms relaxed, the pressure changes by +0.66 and −0.59 GPa, which is a bulk modulus of 31.3 GPa. Each 1% of volume changes a by 0.15%, b by 0.56% and c by 0.29%.", "The r²SCAN gap changes by +14 meV when squeezed and by −13 meV when stretched, so dE/d ln V is −0.68 eV and dE/dP is 21.9 meV per GPa.", "The least direct gap changes by +15 meV when squeezed and by −14 meV when stretched, so its dE/d ln V is −0.73 eV and its dE/dP is 23.4 meV per GPa.", "A slope of under 1 eV in the volume is within the method's error, so even its sign is unsure."]}, "run_times": {"this_property": ["r²SCAN relaxation in a fixed cell, 8 runs (36 atoms, 72 k-points): from 21 s to 69 s (both of those: 4 steps) on 16 vCPUs, summing to 5.2 min.", "r²SCAN single point with band energies, 3 runs (36 atoms, bands at 33 k-points): from 8 s (24 k-points) to 19 s (18 k-points) on 16 vCPUs, summing to 46 s.", "Together these used 96 vCPU-minutes."]}}